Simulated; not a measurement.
{"formula": "SF6", "space_group": "C2/m", "property": "orbital make-up of the electronic states", "method": {"name": "r²SCAN+rVV10, with Löwdin's projections of the states", "program": "our DFT code", "known_error": "In our tests on 61 crystals, our DFT code and VASP agreed within 0.05 eV on a centre and 1 point on a share nine times in ten, but another choice of orbitals often changes a share by 10 to 60% of itself, and typically moves a centre by 0.1 eV, or by 0.3 for an early metal's d and 0.7 for a metal's p."}, "notes": ["Our DFT code projects the states on free atoms' orbitals, made orthogonal by Löwdin's method, and our own script averages over energy, so counts and shares are approximate.", "A shell's centre is the mean energy of the middle 80% of its filled states, over all its element's atoms, and its marks are the means around their 10% and 90% points. Its count includes its share of the bonds, so a formally empty shell has one too.", "What a shell has below the lowest energy that is counted, as in the 2s bands of N, O and F, is left out, so its count can be short.", "Energies are from the valence-band top, and states are counted down to −12 eV. A shell may have gaps between its marks, so its centre is a mean and needn't be a level. Weight in a distant band can pull a mark far out, and the centre too.", "The shares of the highest filled and the lowest empty state are means over any states that are degenerate with them. Those within 0.3 eV can differ, since a flatter band nearby can outweigh that state.", "The remaining notes are on the crystal's structure and ground state.", "In a crystal of molecules, the gap in r²SCAN+rVV10 was typically 35 to 45% narrower than by G₀W₀ in our tests."], "caution": "Some of these results are doubtful; see the notes after them.", "values": {"filled_shells": {"S 3p": {"electrons_per_atom": 1.1, "centre_eV": -6.67, "lower_mark_eV": -6.8, "upper_mark_eV": -6.6}, "F 2p": {"electrons_per_atom": 5.4, "centre_eV": -2.34, "lower_mark_eV": -6.2, "upper_mark_eV": -0.2}}, "shares_within_0.3_eV_of_the_valence_band_top_percent": {"F 2p": 100}, "shares_within_0.3_eV_of_the_conduction_band_bottom_percent": {"F 2p": 44, "the rest": 55}, "shares_of_the_highest_filled_state_percent": {"F 2p": 100}, "shares_of_the_lowest_empty_state_percent": {"F 2p": 43, "the rest": 57}}, "structure": {"cell": {"a": 13.444, "b": 7.991, "c": 4.643, "beta": 95.78}, "sites": [["S", "2a", 0, 0, 0], ["S", "4i", 0.3319, 0, 0.4199], ["F", "4i", 0.0705, 0, 0.2918], ["F", "4i", 0.2533, 0, 0.6493], ["F", "4i", 0.4104, 0, 0.1905], ["F", "8j", 0.0667, 0.1393, 0.8761], ["F", "8j", 0.1062, 0.3607, 0.402], ["F", "8j", 0.23, 0.3607, 0.7584]], "relaxed_in": "r²SCAN+rVV10", "starting_structure": "a measured one from the Crystallography Open Database"}, "ground_state": {"method": "r²SCAN+rVV10", "program": "our DFT code", "energy_above_hull_meV_per_atom": 0, "magnetic_order": "none"}, "notes_on_the_results": {"notes": ["The rest of the states lies in shells that aren't named, such as most elements' outer s, or in no orbital, as between the atoms. At the conduction-band bottom it is so large that the named shells are a poor description.", "The remaining notes are on the crystal's structure and ground state.", "Its volume ends 7% smaller than in the measured structure from which it began. The calculation leaves out thermal and zero-point expansion."]}, "run_times": {"this_property": ["Our DFT code, r²SCAN+rVV10 single point with density of states (21 atoms, 96 k-points, 768-point k-mesh for the density of states): 32 s on 16 vCPUs (AMD EPYC)."]}}